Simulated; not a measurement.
{"formula": "PdInTaO6", "space_group": "P4_2nm", "property": "elastic stiffness", "method": {"name": "r²SCAN, from the stresses under strains of about 1% with the atoms relaxed, at 0 K", "program": "dft", "known_error": "In our tests of r²SCAN on semiconductors and insulators without moments, the bulk modulus was typically 6% from the measured one (167 crystals), and the shear modulus 4%, mostly too high (57)."}, "notes": ["The constants are the independent ones, in Voigt's notation, with x along a and y in the plane of a and b.", "The first three moduli are a polycrystal's, as Hill's means of Reuss's and Voigt's bounds, and they give the sound speeds and the Debye temperature. The hydrostatic bulk modulus is a single crystal's, in the limit of zero pressure. The minimum conductivity is Cahill's estimate of what vibrations alone would carry in the same solid fully disordered, at high temperature, and isn't the crystal's.", "An elastically stable crystal can still have unstable vibrations.", "The values leave out spin–orbit coupling.", "The remaining notes are on the crystal's structure and ground state.", "The gap of an oxide of Zn, Cd, In or tetravalent Sn in r²SCAN is often half the real one."], "caution": "Some of these results are doubtful; see the notes after them.", "structure": {"cell": {"a": 4.725, "c": 9.458}, "sites": [["Pd", "2a", 0, 0, 0], ["In", "2a", 0, 0, 0.3325], ["Ta", "2a", 0, 0, 0.6628], ["O", "4c", 0.182, 0.182, 0.8305], ["O", "4c", 0.2001, 0.2001, 0.1575], ["O", "4c", 0.2031, 0.2031, 0.5123]], "relaxed_in": "r²SCAN", "starting_structure": "a calculated one from the Alexandria database"}, "values": {"bulk_modulus_GPa": 217, "shear_modulus_GPa": 87.9, "young_modulus_GPa": 232, "poisson_ratio": 0.32, "elastically_stable": true, "elastic_constants_GPa": {"C11": 258, "C12": 197, "C13": 159, "C33": 428, "C44": 89.6, "C66": 195}, "density_g_per_cm3": 7.84, "hydrostatic_bulk_modulus_GPa": 214, "bulk_modulus_bounds_GPa": [214, 219], "shear_modulus_bounds_GPa": [72.4, 104], "universal_anisotropy_index": 2.2, "bulk_over_shear_modulus": 2.46, "young_moduli_along_x_y_z_GPa": [104, 104, 317], "linear_compressibilities_along_x_y_z_per_TPa": [1.86, 1.86, 0.95], "longitudinal_sound_speed_km_per_s": 6.53, "transverse_sound_speed_km_per_s": 3.35, "mean_sound_speed_km_per_s": 3.75, "debye_temperature_K": 492, "minimum_lattice_thermal_conductivity_W_per_m_K": 1.4}, "ground_state": {"method": "r²SCAN", "program": "dft", "energy_above_hull_meV_per_atom": 87, "magnetic_order": "none"}, "notes_on_the_results": {"notes": ["The crystal is so anisotropic that its polycrystal's shear modulus, and what follows from that, is only a rough guide."]}, "run_times": {"this_property": ["r²SCAN relaxation in a fixed cell for the elastic constants, 5 runs (18 atoms, 100 k-points): from 9 s (1 step) to 26 s (6 steps) on 16 vCPUs (AMD EPYC), summing to 94 s."]}}